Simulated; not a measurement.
{"formula": "Pt12AgGa3", "space_group": "P4/mmm", "property": "optical response and colour of a metal", "method": {"name": "r²SCAN", "program": "dft", "known_error": "In our tests on 21 metals, its reflectance near 633 nm missed the measured one by 4 percentage points in the median, but by 19 to 28 in copper, TiN and AuAl₂, and in an earlier test by 38 in VN."}, "notes": ["The spectrum is that of independent particles, without local fields or spin–orbit coupling. The free electrons' damping isn't calculated, but taken as 0.1 eV. The transitions between bands are smeared by 0.1 eV, and their lifetimes, which would smooth peaks and dips, are left out.", "A reflectance is a flat surface's at normal incidence, and the colour is that of its mirror reflection in daylight. They and ε are means over polarisations. The film is free-standing and has that mean ε, and the sunlight is AM1.5G. The sphere is far smaller than the wavelength, and a value for a range is a mean over photon energy.", "The lowest plasmon is taken as the first energy at which ε₁ rises through zero with an ε₂ under 2, or under 5 if that zero is sharp. The strongest peak of energy loss can lie far higher. Over 8 eV ε₁ often grazes zero, so the plasmon can be many eV wide, and another zero could have counted. Its energy hasn't been tested against measurement."], "values": {"unscreened_plasma_energy_of_free_electrons_eV": 4.24, "least_unscreened_plasma_energy_over_polarisations_eV": 3.46, "polarisation_of_plasmon_and_onset": "across c", "lowest_plasmon_eV": 21.68, "interband_onset_eV": null, "reflectance_percent": {"450 nm": 60, "550 nm": 64, "633 nm": 63, "650 nm": 63}, "permittivity_at_633_nm": {"ε1": -2.9, "ε2": 34}, "interband_ε2": {"0.5 eV": 71, "0.75 eV": 65, "1 eV": 45, "1.25 eV": 33, "1.5 eV": 29, "2 eV": 33, "3 eV": 15, "5 eV": 5.9}, "plasmonic_quality_−ε1/ε2_at_633_nm": 0.09, "colour_CIELAB": {"L*": 84, "a*": -2, "b*": 3, "C*": 4}, "sunlight_absorbed_by_an_opaque_piece_percent": 36, "daylight_through_a_10_nm_film_percent": 15, "width_of_hyperbolic_range_eV": 0.0, "absorption_of_a_small_sphere_in_water_um2_per_um3": {"400 to 700 nm": 12, "700 to 1350 nm": 4.2}, "mean_interband_ε2_from_800_to_2500_nm": 47}, "structure": {"cell": {"a": 3.928, "c": 15.678}, "sites": [["Pt", "1a", 0, 0, 0], ["Pt", "1b", 0, 0, 0.5], ["Pt", "2g", 0, 0, 0.2533], ["Pt", "4i", 0, 0.5, 0.1304], ["Pt", "4i", 0, 0.5, 0.3759], ["Ag", "1c", 0.5, 0.5, 0], ["Ga", "1d", 0.5, 0.5, 0.5], ["Ga", "2h", 0.5, 0.5, 0.2505]], "relaxed_in": "r²SCAN", "starting_structure": "a calculated one from the Alexandria database"}, "ground_state": {"method": "r²SCAN", "program": "dft", "energy_above_hull_meV_per_atom": 43, "magnetic_order": "none"}, "notes_on_the_results": {"notes": ["The free electrons' plasma energy is 4.24 eV (4.6 across c and 3.5 along c). The plasmon is given for light polarised across c, where the crystal conducts best. That polarisation's ε₁ first rises through zero at 1.50 eV, but with an ε₂ of 28 that is too damped to count as a plasmon. The lowest zero that is sharp, or has little loss, is the plasmon at 21.68 eV.", "For light polarised across c, the ε₂ of the transitions between bands is already over 1 at 0.3 eV, the lowest energy that is looked at, so no onset is given. A clear window, in which it stays under 1 just above the plasmon, is looked for only where the plasmon lies under 5 eV.", "At 633 nm, depending on the polarisation, it reflects 62% across c and 65% along c, a contrast of 3 points.", "The absorption of a small sphere of it in water has no strong, clear peak between 0.5 and 5 eV, but rises to 76 μm² per μm³ by 5 eV. The sphere's plasmon needs ε₁ near −3.5 and a small ε₂.", "From 6.41 eV to 6.58 eV, ε₁ is negative for one polarisation and positive for another, and that is the widest of several such stretches. But to count as hyperbolic it has to be larger in size than ε₂ in both, and no such range is 0.05 eV wide. Within that stretch it comes nearest at 6.52 eV, where ε is 0.18 + 5.9i across c and −0.04 + 5.9i along c."]}, "run_times": {"this_property": ["r²SCAN single point with independent-particle optics (16 atoms, 256 k-points, 128-point k-mesh for the optics, 274 bands, k·p interpolation between the k-points): 5.5 min on 4 vCPUs (Intel Xeon)."]}}